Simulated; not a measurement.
{"formula": "Ba6Bi2NF", "space_group": "Fm-3m", "property": "relaxed structure and formation energy", "method": {"name": "r²SCAN+rVV10", "program": "our DFT code"}, "notes": ["A learned potential took the relaxation's first steps, and DFT finished it. No distortion of lower symmetry was looked for, except any that an order of spins or orbitals brings, so the crystal may be unstable against one.", "The values with spin–orbit coupling rest on a further run, with no atom moved. All the others leave it out. In our tests on six compounds, our DFT code and VASP differed by 0.01 eV per atom on average in the coupling's effect on the formation energy.", "The hull is built from a list of measured and predicted phases of these elements, in the same method. Most of those were relaxed by a learned potential and then loosely by DFT, which in a few left the potential's cell as it was.", "Without spin–orbit coupling, which lowers free atoms of Tl, Pb, Bi and Po, the cohesive energy is too high.", "The states at the Fermi level are averaged over about 0.1 eV.", "The formation energy is relative to bcc Ba, rhombohedral Bi, N₂ molecules and F₂ molecules.", "Our list of phases has no other structure of this formula, so none was compared."], "structure": {"cell": {"a": 10.932}, "sites": [["Ba", "24e", 0.2433, 0, 0], ["Bi", "8c", 0.25, 0.25, 0.25], ["N", "4a", 0, 0, 0], ["F", "4b", 0.5, 0.5, 0.5]], "relaxed_in": "r²SCAN+rVV10", "before_relaxation": {"source": "a calculated one from the Alexandria database", "space_group": "Fm-3m", "cell": {"a": 11.161}, "sites": [["Ba", "24e", 0.2427, 0, 0], ["Bi", "8c", 0.25, 0.25, 0.25], ["N", "4a", 0, 0, 0], ["F", "4b", 0.5, 0.5, 0.5]]}}, "values": {"formation_energy_eV_per_atom": -1.429, "energy_above_hull_meV_per_atom": 56, "cohesive_energy_eV_per_atom": 3.84, "band_gap_eV": 0.0, "states_at_fermi_level_per_eV_per_atom": 0.58, "unenhanced_sommerfeld_coefficient_mJ_per_K2_per_mol_of_atoms": 1.36, "density_g_per_cm3": 6.48, "volume_Å3_per_atom": 32.66, "magnetic_order": "none", "formation_energy_with_spin_orbit_eV_per_atom": -1.415, "band_gap_with_spin_orbit_eV": 0.0, "states_at_fermi_level_with_spin_orbit_per_eV_per_atom": 0.58, "dimensions_of_bonding": 3, "is_polar": false, "nearest_neighbours_Å": {"Ba–N": 2.66, "Ba–F": 2.81, "Ba–Bi": 3.87}, "neighbours": {"Ba": "1 N at 2.66 Å, 1 F at 2.81 Å (N–Ba–F 180°), 4 Ba at 3.76 Å and 4 Bi at 3.87 Å", "Bi": "12 Ba at 3.87 Å [cuboctahedron]", "N": "6 Ba at 2.66 Å [NBa₆ octahedron]", "F": "6 Ba at 2.81 Å [FBa₆ octahedron]"}, "lowest_mixture_of_other_formulas": [{"formula": "Ba3BiN", "space_group": "P6_3/mmc", "share_of_atoms": 0.5, "formation_energy_eV_per_atom": -1.087, "structure_is_from": "the Materials Project"}, {"formula": "Ba5Bi3", "space_group": "P6_3/mcm", "share_of_atoms": 0.267, "formation_energy_eV_per_atom": -1.155, "structure_is_from": "the Materials Project"}, {"formula": "BaF2", "space_group": "Fm-3m", "share_of_atoms": 0.15, "formation_energy_eV_per_atom": -4.222, "structure_is_from": "the Materials Project"}, {"formula": "Ba", "share_of_atoms": 0.083}], "energy_above_that_mixture_meV_per_atom": 56}, "notes_on_the_results": {"notes": ["No lower state came from starting with parallel or opposed spins."], "on_the_method": {"known_error": "On compounds with a large volume per atom in our tests, it missed measured formation enthalpies by 0.06 eV per atom and volumes by 1.7% on average. Its competing phases and elements may have used any of our builds. Put on one zero, their energies agreed within 0.13 meV per atom in nine of ten, but about one magnetic run in fifty ended in another state."}}, "run_times": {"relaxation_and_ground_state": ["The learned potential PET-MAD, first guess at the structure, which DFT may not use (10 atoms): 12 s on 4 vCPUs (AMD EPYC).", "Our DFT code, r²SCAN+rVV10 single point, 8 runs (10 atoms): from 7 s (5×5×5 k-mesh, light settings) to 24 s (5×5×5 k-mesh, spin-polarised, light settings) on 4 vCPUs (AMD EPYC), summing to 99 s.", "Our DFT code, r²SCAN+rVV10 single point, 3 runs (20 atoms, 64 k-points, spin-polarised, light settings): 10 to 12 s each on 16 vCPUs (AMD EPYC), summing to 32 s.", "Our DFT code, r²SCAN+rVV10 relaxation (10 atoms, 5×5×5 k-mesh, 4 steps): 7 s on 16 vCPUs (AMD EPYC).", "Our DFT code, r²SCAN+rVV10 single point with band energies (10 atoms, 5×5×5 k-mesh, bands at 47 k-points): 10 s on 16 vCPUs (AMD EPYC).", "Our DFT code, r²SCAN+rVV10 single point with density of states (10 atoms, 4×4×4 k-mesh, 8×8×8 k-mesh for the density of states): 16 s on 4 vCPUs (AMD EPYC).", "Our DFT code, r²SCAN+rVV10+SOC single point with density of states (10 atoms, 4×4×4 k-mesh, 8×8×8 k-mesh for the density of states): 15 s on 16 vCPUs (AMD EPYC).", "Together these used 26 vCPU-minutes."]}}